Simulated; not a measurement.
{"formula": "Ta6W", "space_group": "R-3", "property": "optical response and colour of a metal", "method": {"name": "r²SCAN", "program": "dft", "known_error": "In our tests on 21 metals, its reflectance near 633 nm missed the measured one by 4 percentage points in the median, but by 19 to 28 in copper, TiN and AuAl₂, and in an earlier test by 38 in VN."}, "notes": ["The spectrum is that of independent particles, without local fields or spin–orbit coupling. The free electrons' damping isn't calculated, but taken as 0.1 eV. The transitions between bands are smeared by 0.1 eV, and their lifetimes, which would smooth peaks and dips, are left out.", "A reflectance is a flat surface's at normal incidence, and the colour is that of its mirror reflection in daylight. They and ε are means over polarisations. The film is free-standing and has that mean ε, and the sunlight is AM1.5G. The sphere is far smaller than the wavelength, and a value for a range is a mean over photon energy. The dip is the lowest clear local minimum from 390 to 750 nm, and its place is only rough.", "The lowest plasmon is taken as the first energy at which ε₁ rises through zero with an ε₂ under 2, or under 5 if that zero is sharp. The strongest peak of energy loss can lie far higher. Over 8 eV ε₁ often grazes zero, so the plasmon can be many eV wide, and another zero could have counted. Its energy hasn't been tested against measurement."], "caution": "The crystal's structure or ground state is in some doubt; see the notes after the results.", "values": {"unscreened_plasma_energy_of_free_electrons_eV": 6.86, "least_unscreened_plasma_energy_over_polarisations_eV": 6.69, "polarisation_of_plasmon_and_onset": "none, as they are those of the mean ε", "lowest_plasmon_eV": 22.57, "interband_onset_eV": null, "reflectance_percent": {"450 nm": 45, "550 nm": 43, "633 nm": 45, "650 nm": 47}, "permittivity_at_633_nm": {"ε1": -1.0, "ε2": 11}, "dip_in_reflectance": {"wavelength_nm": 560, "reflectance_percent": 43}, "interband_ε2": {"0.5 eV": 79, "0.75 eV": 22, "1 eV": 11, "1.25 eV": 8.3, "1.5 eV": 7.7, "2 eV": 10, "3 eV": 16, "5 eV": 15}, "plasmonic_quality_−ε1/ε2_at_633_nm": 0.1, "colour_CIELAB": {"L*": 72, "a*": 2, "b*": -2, "C*": 3}, "sunlight_absorbed_by_an_opaque_piece_percent": 33, "daylight_through_a_10_nm_film_percent": 34, "width_of_hyperbolic_range_eV": 0.0, "absorption_of_a_small_sphere_in_water_um2_per_um3": {"400 to 700 nm": 16, "700 to 1350 nm": 5.2}, "mean_interband_ε2_from_800_to_2500_nm": 18}, "structure": {"cell": {"a": 12.265, "c": 2.85}, "sites": [["Ta", "18f", 0.0473, 0.2361, 0.6789], ["W", "3a", 0, 0, 0]], "relaxed_in": "r²SCAN", "starting_structure": "a calculated one from the Alexandria database"}, "ground_state": {"method": "r²SCAN", "program": "dft", "energy_above_hull_meV_per_atom": 20, "magnetic_order": "none"}, "notes_on_the_results": {"notes": ["The free electrons' plasma energy is 6.86 eV (6.9 across c and 6.7 along c). The mean ε₁ first rises through zero at 2.02 eV, but with an ε₂ of 11 that is too damped to count as a plasmon. The lowest zero that is sharp, or has little loss, is the plasmon at 22.57 eV.", "Up to 8 eV, the mean ε₂ of the transitions between bands has local peaks of 17 at 3.2 eV and 21 at 5.6 eV. It is already over 1 at 0.3 eV, the lowest energy that is looked at, so no onset is given. A clear window, in which it stays under 1 just above the plasmon, is looked for only where the plasmon lies under 5 eV.", "Between 0.5 and 5 eV, a small sphere of it in water absorbs with its most prominent peak at 1.84 eV, where its cross-section for each volume is 21 μm² per μm³ and ε is −3.8 + 9.4i. By 5 eV that cross-section has risen further, to 27. The sphere's plasmon needs ε₁ near −3.5 and a small ε₂.", "The remaining notes are on the crystal's structure and ground state.", "Another structure of this formula, one built by analogy with a form of Ta₆Mo, in space group C2/m, lies 13 meV per atom below the crystal."]}, "run_times": {"this_property": ["r²SCAN single point with independent-particle optics (7 atoms, 540 k-points, 121 bands, k·p interpolation between the k-points): 2.1 min on 4 vCPUs (AMD EPYC)."]}}